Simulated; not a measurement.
{"material": "amorphous Al₆₀Ti₄₀ oxide", "family": "amorphous high-κ oxides", "design": {"base": "Al", "second": "Ti", "second_percent": 40, "third": null, "third_percent": 0, "fourth": null, "fourth_percent": 0, "nitrogen": 0}, "nominal_atomic_percent": {"Al": 22.22, "O": 62.96, "Ti": 14.81}, "method": "One cell of this glass, which learned potentials quenched from the melt and DFT then relaxed. One cell's values scatter about the glass's. Springs kept the hot anions from pairing. So fast a quench leaves more disorder than a real glass has, and the composition may really crystallise or unmix. VASP then calculated the cells in r²SCAN+rVV10 at one k-point, without spin. A learned potential proposes how the ions follow a strain or a field, and directions in which it slides are pinned. That can leave one cell's modulus a fifth too high. The moduli are Voigt's averages, an upper bound. Neighbours are counted within 1.32 times the cation's usual distance to its three nearest anions, and their means are over the cations. The mean bond length averages each kind of bond's median. The formation energy is from the elements' crystals and molecules, with no correction. The electrons' responses are plain r²SCAN's. The spectrum is of independent electrons on a finer mesh, with the empty bands raised by HSE06's shift. Tauc's line is fitted where α is 30,000 to 200,000 per cm, and no gap is given where it ends well below the cells' lowest transitions. The index is at 633 nm, from ε∞ in a finite field, with that spectrum's dispersion.", "check_against_measurements": {"summary": "Against measurements on dense films and bulk glasses of oxides and oxynitrides, this method's mean error, and its root-mean-square error in a change, were: density 1% low and 5% (45 cases); Young's modulus 18% low and 21% (29 cases); index 1% high and 3% (34 cases); dielectric constant κ 3% low and 37% (76 cases); Tauc gap 13% low and 23% (31 cases, and 1 with no value). Over amorphous materials of all sorts, they were 1% high and 2% for 50 bond lengths, and 1% high and 13% for 53 coordination numbers. No formation energy or thermal conductivity was compared.", "properties": {"density": {"bar": "met", "least_change_taken_as_resolved": "12%"}, "Young's modulus": {"bar": "missed, with an error in a change of 21% (23% among films), against a bar of 11% and 64% for predicting no change", "least_change_taken_as_resolved": "26%"}, "refractive index": {"bar": "missed, with an error in a change of 4.1% among films, against a bar of 3.5% and 19% for predicting no change", "least_change_taken_as_resolved": "7%"}, "dielectric constant κ": {"bar": "missed, with an error in a change of 37% (45% among films), against a bar of 15% and 90% for predicting no change", "least_change_taken_as_resolved": "57%"}, "Tauc gap": {"bar": "missed, with an error in a change of 23%, against a bar of 9% and 39% for predicting no change", "least_change_taken_as_resolved": "26%"}, "mean bond length": {"bar": "missed, with an error in a change of 2.7% among films, against a bar of 2% and 22% for predicting no change", "least_change_taken_as_resolved": "4%"}, "mean coordination number": {"bar": "missed, with an error in a change of 13% (15% among films), against a bar of 10% and 69% for predicting no change", "least_change_taken_as_resolved": "17%"}}}, "atoms_in_the_cell": {"Al": 22, "O": 63, "Ti": 15}, "density_g_per_cm3": 3.505, "youngs_modulus_gpa": 150.528, "mean_coordination": 5.054, "mean_bond_length_angstrom": 1.877, "formation_energy_ev_per_atom": -3.269, "bulk_modulus_gpa": 118.284, "shear_modulus_gpa": 58.439, "failures": [], "structure_from_the_learned_potential": {"cubic_cell_side_angstrom": 10.308, "positions_angstrom": {"Al": [[4.09, 5.865, 3.929], [5.442, 9.314, 1.089], [9.007, 7.978, 2.101], [10.282, 4.158, 9.931], [0.808, 7.18, 6.94], [5.11, 0.747, 6.425], [8.518, 6.544, 8.48], [4.189, 4.03, 8.944], [0.192, 10.06, 0.48], [7.331, 8.576, 6.633], [7.905, 0.89, 6.361], [0.046, 2.919, 5.812], [9.121, 1.831, 8.642], [2.844, 9.735, 9.471], [4.079, 2.551, 4.112], [1.251, 1.328, 3.225], [6.685, 8.026, 3.61], [8.172, 9.624, 9.469], [6.016, 6.066, 1.863], [1.823, 1.959, 8.314], [10.136, 3.967, 2.931], [7.154, 4.367, 9.561]], "O": [[4.88, 0.888, 8.19], [9.715, 3.585, 1.221], [9.701, 0.345, 9.358], [3.683, 8.233, 8.727], [5.674, 7.68, 7.389], [6.555, 9.922, 10.182], [6.396, 2.2, 6.258], [2.274, 0.169, 7.904], [3.774, 1.445, 5.453], [8.014, 8.274, 8.309], [9.914, 5.575, 3.65], [7.867, 1.253, 1.817], [8.898, 9.575, 6.114], [10.053, 6.755, 1.146], [3.695, 4.19, 4.75], [3.915, 9.472, 6.099], [6.615, 4.945, 4.986], [1.4, 5.182, 9.956], [9.895, 7.098, 5.668], [4.501, 6.605, 5.566], [7.96, 2.672, 9.794], [2.409, 6.453, 7.051], [2.444, 6.57, 4.056], [0.66, 0.714, 1.782], [0.159, 8.135, 3.215], [0.015, 7.019, 8.488], [9.189, 2.018, 6.888], [2.318, 6.831, 1.336], [7.2, 7.457, 5.228], [5.886, 9.522, 2.798], [0.428, 2.682, 4.007], [8.268, 9.199, 3.464], [6.49, 10.021, 6.0], [2.915, 3.367, 7.897], [2.369, 1.22, 9.929], [5.792, 3.336, 9.011], [5.804, 2.33, 3.649], [8.852, 5.018, 9.346], [8.882, 4.005, 5.476], [0.333, 2.78, 8.928], [7.602, 0.691, 8.221], [8.228, 3.62, 3.156], [5.548, 7.524, 0.708], [3.415, 3.384, 0.246], [6.804, 4.612, 1.021], [4.736, 4.953, 7.376], [1.111, 4.361, 6.161], [7.983, 5.892, 6.923], [1.342, 1.822, 6.495], [1.087, 0.092, 4.494], [1.333, 8.738, 6.24], [5.32, 6.96, 3.276], [4.369, 5.075, 2.243], [9.012, 9.036, 0.704], [4.078, 5.638, 9.787], [1.388, 8.897, 10.135], [6.652, 6.007, 8.96], [1.537, 4.587, 2.336], [7.581, 6.969, 2.413], [2.988, 1.873, 2.83], [5.336, 1.697, 0.736], [3.849, 9.903, 0.68], [8.133, 1.407, 4.602]], "Ti": [[7.288, 0.48, 3.265], [1.157, 6.539, 2.892], [10.169, 8.94, 4.959], [8.592, 5.738, 5.092], [7.896, 3.076, 1.497], [0.978, 7.017, 10.237], [3.825, 7.844, 6.783], [2.225, 0.249, 6.065], [2.801, 4.651, 6.441], [3.565, 1.594, 0.981], [2.872, 4.959, 1.126], [6.133, 1.429, 9.311], [5.101, 7.029, 9.323], [6.042, 5.898, 6.558], [7.086, 3.1, 4.811]]}}, "structure_relaxed_by_dft": {"cubic_cell_side_angstrom": 10.319, "positions_angstrom": {"Al": [[4.074, 5.888, 3.923], [5.443, 9.331, 1.087], [9.027, 7.944, 2.085], [10.304, 4.152, 9.934], [0.801, 7.195, 6.956], [5.108, 0.768, 6.433], [8.507, 6.549, 8.508], [4.208, 4.052, 8.95], [0.175, 10.058, 0.487], [7.335, 8.579, 6.638], [7.902, 0.891, 6.361], [0.057, 2.92, 5.827], [9.137, 1.828, 8.642], [2.846, 9.749, 9.508], [4.045, 2.578, 4.125], [1.252, 1.324, 3.229], [6.692, 8.007, 3.604], [8.175, 9.633, 9.474], [6.006, 6.071, 1.854], [1.844, 1.966, 8.312], [10.153, 3.968, 2.925], [7.183, 4.38, 9.597]], "O": [[4.895, 0.931, 8.201], [9.724, 3.595, 1.214], [9.701, 0.343, 9.38], [3.722, 8.278, 8.758], [5.692, 7.656, 7.405], [6.56, 9.939, 10.192], [6.402, 2.207, 6.237], [2.291, 0.162, 7.925], [3.773, 1.45, 5.454], [8.025, 8.291, 8.305], [9.901, 5.581, 3.633], [7.907, 1.224, 1.801], [8.895, 9.588, 6.101], [10.052, 6.716, 1.133], [3.682, 4.219, 4.765], [3.905, 9.481, 6.125], [6.645, 4.953, 4.935], [1.408, 5.184, 9.962], [9.908, 7.091, 5.678], [4.486, 6.629, 5.56], [7.976, 2.663, 9.816], [2.414, 6.489, 7.086], [2.431, 6.581, 4.063], [0.645, 0.705, 1.79], [0.171, 8.13, 3.197], [10.317, 7.014, 8.499], [9.196, 2.015, 6.884], [2.314, 6.838, 1.334], [7.197, 7.469, 5.226], [5.937, 9.519, 2.792], [0.435, 2.687, 4.016], [8.327, 9.161, 3.475], [6.478, 10.029, 6.037], [2.935, 3.388, 7.899], [2.388, 1.232, 9.935], [5.814, 3.365, 9.035], [5.76, 2.439, 3.637], [8.882, 4.99, 9.317], [8.908, 4.019, 5.497], [0.343, 2.77, 8.932], [7.609, 0.705, 8.23], [8.276, 3.571, 3.162], [5.513, 7.545, 0.724], [3.433, 3.393, 0.236], [6.814, 4.593, 1.056], [4.767, 4.997, 7.397], [1.121, 4.371, 6.184], [7.924, 5.91, 6.947], [1.345, 1.815, 6.507], [1.075, 0.084, 4.496], [1.293, 8.761, 6.258], [5.323, 6.959, 3.278], [4.352, 5.089, 2.242], [9.013, 9.021, 0.698], [4.083, 5.651, 9.801], [1.384, 8.901, 10.155], [6.724, 6.068, 9.123], [1.533, 4.592, 2.334], [7.577, 6.974, 2.386], [2.976, 1.887, 2.836], [5.349, 1.702, 0.75], [3.846, 9.931, 0.708], [8.111, 1.389, 4.593]], "Ti": [[7.37, 0.414, 3.243], [1.161, 6.531, 2.884], [10.168, 8.953, 4.94], [8.626, 5.731, 5.108], [7.906, 3.059, 1.501], [0.972, 7.02, 10.246], [3.843, 7.86, 6.829], [2.214, 0.224, 6.088], [2.806, 4.689, 6.458], [3.576, 1.608, 0.984], [2.872, 4.962, 1.109], [6.152, 1.451, 9.329], [5.131, 7.031, 9.335], [6.033, 5.901, 6.473], [7.072, 3.09, 4.767]]}}, "run_times": ["melt and quench on the learned potential PET-MAD-S 1.6 (with VASP's single points, to correct its pressure), 5 runs (97 to 100 atoms): 3,402 to 8,258 s each on 4 vCPUs (Intel Xeon).", "r²SCAN+rVV10 relaxation in VASP, 6 runs (97 to 100 atoms): 310 to 2,260 s each on 16 vCPUs (AMD EPYC, Intel Xeon).", "r²SCAN response to a field in VASP, 4 runs (97 to 100 atoms): 767 to 1,283 s each on 16 vCPUs (AMD EPYC, Intel Xeon).", "r²SCAN+rVV10 force constants in VASP, 4 runs (97 to 100 atoms): 513 to 763 s each on 16 vCPUs (AMD EPYC, Intel Xeon).", "r²SCAN+rVV10 elastic constants in VASP, 6 runs (97 to 100 atoms): 573 to 1,900 s each on 16 vCPUs (AMD EPYC).", "HSE06 levels in VASP, 4 runs (97 to 100 atoms): 91 to 182 s each on 16 vCPUs (AMD EPYC, Intel Xeon).", "r²SCAN optical spectrum in VASP, 4 runs (97 to 100 atoms): 309 to 646 s each on 16 vCPUs (AMD EPYC, Intel Xeon).", "melt and quench on the learned potential PET-MAD-S 1.6 (97 atoms): 8,110 s on 4 vCPUs (AMD EPYC)."]}